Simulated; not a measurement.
{"layers_of": "Cp", "formula": "C5H5", "series": "Only the coverage changes.", "abbreviations": {"Cp": "cyclopentadienyl, C5H5"}, "face": "Pt(111)", "about": "Part of a network of reactions for the thermal atomic layer deposition of Pt on itself. The slab was cut from the crystal at rev-vdW-DF2's lattice (a = 3.954 Å), and is 6.8 Å thick, with its lowest 50% of atoms held. In rev-vdW-DF2's tests of this slab with Cl, CO and an adatom, a finer k-mesh than the energies' moved an energy of adsorption by up to 0.02 eV (1.5%), a wider cell (where the site was the same) by 0.03 eV (1.7%), and more held layers by 0.04 eV (2.7%), where the percentages are of those energies' mean size.", "method": "Plane-wave PAW DFT in our DFT code. rev-vdW-DF2 made the structures and vibrations, from starts that learned potentials proposed, and r²SCAN+rVV10, optB88-vdW and RPBE are single points on those structures. optB88-vdW is close kin to rev-vdW-DF2, so their agreement shows little. RPBE has no dispersion, so it binds large fragments too weakly, to the slab and to each other. A star marks what is adsorbed. Energies are electronic, with no zero-point energy unless they say so. PET-MAD ran with D3 dispersion. The slab is Pt76, with its lowest 38 atoms held, in a cell of 1.29 nm² by 25 Å, with a dipole correction. Its k-mesh is 2×2 shifted for structures and 3×3 shifted for energies, which are extrapolated from a Gaussian smearing of 0.2 eV. Each energy had a search for lower electronic states. rev-vdW-DF2's also tested for a magnet, and the other methods have spin only where it found one. Each layer is the lowest that was found with every copy whole and touching the slab, and with no atom of the slab over about 1.8 Å from its site. It has to repeat with the cell, so an order that doesn't fit is missed. Copies may not come within bonding distance, of about 1.25 single bonds, except by metal, Si or B atoms, or as bare P. Nothing here tests a layer against breaking up, or against a compound of the film. The cell holds only a few copies, and some counts can't pack evenly in it. So where the binding jumps, and by how much, depends on the cell as well as on the ligand. ", "known_errors": ["Against 9 binding energies of H, O and small molecules on Ru, Rh and Ir, derived from measurements, the mean absolute error was 0.33 eV (29% of the mean size) in rev-vdW-DF2, 0.49 (43%) in r²SCAN+rVV10, 0.33 (29%) in optB88-vdW and 0.29 (25%) in RPBE. In rev-vdW-DF2, all of them were too strong. RPBE's error is mostly that of NH₃ and two alkanes, which it binds too weakly or not at all. In rev-vdW-DF2, 7 differences between them of over 0.2 eV (0.61 on average) were 25% off, and 100% had the right sign. So rev-vdW-DF2 missed our pass mark (0.2 eV and 25%, with differences under 50% off and 85% right in sign). Trends between faces are barely tested. No measured case had a halogen, a precursor or a large ligand, or was on Mo or a compound.", "Against the 7 densest layers seen in vacuum on Ru and Rh, the mean absolute error was 0.10 of a layer (17% of the mean size) in rev-vdW-DF2, 0.14 (23%) in r²SCAN+rVV10, 0.10 (17%) in optB88-vdW and 0.08 (14%) in RPBE. Ours end where one more molecule binds by under 30 kT, partly at assumed temperatures, and Cl's and Br's were 56% and 31% too dense in rev-vdW-DF2, though slow sticking may limit the measured ones. Against 2 measured falls of binding with coverage on Ru, the mean absolute error was 0.18 eV (41% of the mean size) in rev-vdW-DF2, 0.15 (34%) in r²SCAN+rVV10, 0.18 (40%) in optB88-vdW and 0.07 (16%) in RPBE. So rev-vdW-DF2 met our pass mark (20% in the layers, and 0.2 eV and 50% in the falls). No measured case was of a large ligand, or on Mo or a compound.", "For 42 random fragments and faces, a search twice as long from another seed differed by 0.010 eV a copy on average over 216 counts (4% of their mean change with coverage), and 0.24 at worst, where no atom of the slab had moved by over 0.8 Å. Where one had, it was 0.037 eV a copy on average over 69 counts (11% of their mean change with coverage), and 0.23 at worst.", "In 54 random cases with no spin in the narrower cells, VASP's r²SCAN+rVV10 gave the changes in a copy's mean energy with coverage within 0.011 eV of this program's on average (2.4% of their mean size), and 0.05 eV at worst."], "search": "At each count the learned potential PET-MAD began 80 to 96 relaxations, of ordered and random arrangements and of changes to the lowest. Another learned potential also ranked the lowest, with short anneals. DFT relaxed up to 4 of each count, and a lower one may exist.", "reaction": "5 CH4(g) → (Cp)* + 7.5 H2(g)", "how_to_read": "A further copy's energy is the mean for those added since the row before. Structures have z from the clean slab's highest atom, and leave out H. Distances between copies leave out H.", "clean_face_in_rev-vdW-DF2": {"sides_Å": [[12.19, 0.0], [-6.09, 10.55]], "repeats_of_its_smallest_cell": 19, "work_function_eV": 5.95, "highest_atoms_Å": "Pt -1.60 6.85 -2.30; Pt -1.92 9.63 -2.30; Pt 1.61 0.18 -2.30; Pt 1.29 2.96 -2.30; Pt 0.96 5.74 -2.30; Pt 0.64 8.51 -2.30; Pt 3.85 1.85 -2.30; Pt 3.53 4.63 -2.30; Pt 3.21 7.40 -2.30; Pt 2.89 10.18 -2.30; Pt 6.42 0.74 -2.30; Pt 6.10 3.52 -2.30; Pt 5.78 6.29 -2.30; Pt 5.45 9.07 -2.30; Pt 8.66 2.40 -2.30; Pt 8.34 5.18 -2.30; Pt -4.17 7.96 -2.30; Pt 11.23 1.29 -2.30; Pt -1.28 4.07 -2.30; Pt -3.20 6.67 0.00; Pt -3.52 9.45 0.00; Pt 0.01 0.00 0.00; Pt -0.31 2.78 0.00; Pt -0.63 5.56 0.00; Pt -0.96 8.34 0.00; Pt 2.25 1.67 0.00; Pt 1.93 4.45 0.00; Pt 1.61 7.23 0.00; Pt 1.29 10.01 0.00; Pt 4.82 0.56 0.00; Pt 4.50 3.34 0.00; Pt 4.18 6.12 0.00; Pt 3.86 8.89 0.00; Pt 7.06 2.23 0.00; Pt 6.74 5.01 0.00; Pt 6.42 7.78 0.00; Pt 9.63 1.12 0.00; Pt 9.31 3.89 0.00"}, "layers": [{"copies": 1, "per_nm²": 0.8, "each_further_copy_eV": {"rev-vdW-DF2": 3.92, "r²SCAN+rVV10": 4.26, "optB88-vdW": 4.05, "RPBE": 5.93, "range": "2.01 eV, 44% of their mean size (0.34 eV without RPBE)", "signs": "agree"}, "in_rev-vdW-DF2": {"copies_by_their_bonds": {"C to 1 Pt (×5)": 1}, "bonds_to_the_slab_Å": {"C–Pt": "2.07 to 2.21"}, "mean_bader_charge_e": 0.12, "work_function_eV": 4.97, "largest_move_of_a_slab_atom_Å": 0.24, "structure_Å": "C 0.84 8.14 2.07; C 1.64 9.38 2.17; C 0.78 10.52 2.18; C -0.63 10.11 2.07; C -0.60 8.60 1.99"}}, {"copies": 2, "per_nm²": 1.6, "each_further_copy_eV": {"rev-vdW-DF2": 4.22, "r²SCAN+rVV10": 4.56, "optB88-vdW": 4.36, "RPBE": 6.29, "range": "2.07 eV, 43% of their mean size (0.34 eV without RPBE)", "signs": "agree"}, "mean_of_all_copies_eV": {"rev-vdW-DF2": 4.07, "r²SCAN+rVV10": 4.41, "optB88-vdW": 4.2, "RPBE": 6.11}, "in_rev-vdW-DF2": {"copies_by_their_bonds": {"C to 1 Pt (×5)": 2}, "bonds_to_the_slab_Å": {"C–Pt": "2.07 to 2.21"}, "to_the_nearest_other_copy_Å": "4.02", "mean_bader_charge_e": 0.05, "work_function_eV": 4.28, "largest_move_of_a_slab_atom_Å": 0.24, "structure_Å": "C -0.26 7.76 2.15; C -0.71 9.12 2.19; C 0.49 10.00 2.19; C 1.66 9.15 2.14; C 1.23 7.73 2.05; C 8.44 5.61 2.06; C 9.48 4.57 2.17; C 8.89 3.27 2.18; C 7.42 3.37 2.07; C 7.13 4.86 1.98"}}, {"copies": 3, "per_nm²": 2.3, "each_further_copy_eV": {"rev-vdW-DF2": 4.22, "r²SCAN+rVV10": 4.58, "optB88-vdW": 4.31, "RPBE": 6.38, "range": "2.16 eV, 44% of their mean size (0.36 eV without RPBE)", "signs": "agree"}, "mean_of_all_copies_eV": {"rev-vdW-DF2": 4.12, "r²SCAN+rVV10": 4.47, "optB88-vdW": 4.24, "RPBE": 6.2}, "in_rev-vdW-DF2": {"copies_by_their_bonds": {"C to 1 Pt (×5)": 3}, "bonds_to_the_slab_Å": {"C–Pt": "2.08 to 2.20"}, "to_the_nearest_other_copy_Å": "4.01 to 4.02", "mean_bader_charge_e": -0.04, "work_function_eV": 3.87, "largest_move_of_a_slab_atom_Å": 0.32, "structure_Å": "C 3.36 1.89 2.05; C 4.05 0.59 2.19; C 5.47 0.78 2.20; C 5.79 2.22 2.08; C 4.46 2.92 1.98; C 11.53 1.71 2.05; C 11.87 0.23 1.98; C 10.59 -0.57 2.08; C 9.51 0.44 2.20; C 10.06 1.76 2.19; C -0.27 5.72 1.98; C 1.18 5.27 2.05; C 1.96 6.52 2.19; C 1.09 7.65 2.20; C -0.32 7.23 2.08"}}, {"copies": 4, "per_nm²": 3.1, "each_further_copy_eV": {"rev-vdW-DF2": 5.04, "r²SCAN+rVV10": 5.45, "optB88-vdW": 5.17, "RPBE": 7.41, "range": "2.37 eV, 41% of their mean size (0.41 eV without RPBE)", "signs": "agree"}, "mean_of_all_copies_eV": {"rev-vdW-DF2": 4.35, "r²SCAN+rVV10": 4.72, "optB88-vdW": 4.47, "RPBE": 6.5}, "in_rev-vdW-DF2": {"copies_by_their_bonds": {"C to 1 Pt (×5)": 4}, "bonds_to_the_slab_Å": {"C–Pt": "2.08 to 2.22"}, "to_the_nearest_other_copy_Å": "3.39 to 3.55", "mean_bader_charge_e": -0.09, "work_function_eV": 3.54, "largest_move_of_a_slab_atom_Å": 0.36, "structure_Å": "C 7.21 7.88 2.20; C 8.55 7.28 2.20; C 8.40 5.86 2.13; C 6.95 5.52 2.03; C 6.24 6.83 2.14; C 3.34 1.88 2.05; C 4.02 0.57 2.18; C 5.44 0.74 2.20; C 5.79 2.16 2.07; C 4.47 2.89 1.97; C 11.46 1.84 2.04; C 11.82 0.37 1.98; C 10.56 -0.47 2.10; C 9.47 0.52 2.21; C 9.98 1.85 2.16; C -0.18 5.76 1.98; C 1.26 5.29 2.04; C 2.06 6.52 2.17; C 1.22 7.67 2.20; C -0.20 7.27 2.09"}}, {"copies": 5, "per_nm²": 3.9, "each_further_copy_eV": {"rev-vdW-DF2": 8.23, "r²SCAN+rVV10": 8.96, "optB88-vdW": 8.03, "RPBE": 10.06, "range": "2.03 eV, 23% of their mean size (0.93 eV without RPBE)", "signs": "agree"}, "mean_of_all_copies_eV": {"rev-vdW-DF2": 5.13, "r²SCAN+rVV10": 5.56, "optB88-vdW": 5.18, "RPBE": 7.22}, "in_rev-vdW-DF2": {"copies_by_their_bonds": {"C to 1 Pt (×5)": 3, "C to 1 Pt (×3)": 1, "C to 1 Pt": 1}, "bonds_to_the_slab_Å": {"C–Pt": "2.06 to 2.38"}, "to_the_nearest_other_copy_Å": "2.97 to 3.17", "mean_bader_charge_e": -0.09, "work_function_eV": 3.9, "largest_move_of_a_slab_atom_Å": 0.35, "structure_Å": "C 0.55 9.63 2.15; C 1.96 9.79 2.23; C 2.65 8.50 2.07; C 1.53 7.50 1.90; C 0.21 8.21 1.97; C -0.96 2.72 2.18; C 0.01 2.38 3.22; C 0.15 1.03 3.31; C -0.72 0.37 2.32; C -1.73 1.43 2.01; C -2.92 8.67 2.19; C -4.26 9.17 2.18; C -5.21 8.02 2.09; C -4.37 6.83 2.13; C -2.98 7.19 2.14; C 4.70 4.08 2.11; C 4.14 2.77 2.09; C 2.69 2.82 1.99; C 2.35 4.29 1.91; C 3.64 5.09 2.01; C 7.60 4.08 4.21; C 8.06 3.77 2.96; C 7.45 2.52 2.49; C 6.59 2.11 3.63; C 6.70 3.02 4.63"}}], "denser_layers": "The search stopped once further copies bound over 3.5 eV more weakly than a lone one on PET-MAD. Beyond 4 in the cell further copies bind over 3.5 eV more weakly than a lone one in rev-vdW-DF2, so those rows are forced packings. A real layer may saturate well before that.", "lower_structures": ["In rev-vdW-DF2, with 5 in the cell, a start in which a copy rose out of contact with the slab ended 0.28 eV a cell lower, so that layer is at best metastable."], "whether_the_methods_agree_on_further_copies": {"margin_eV": 0.05, "on_each_member's_sign": {"agree": 5, "disagree": 0}, "on_each_pair's_order": {"agree": 9, "disagree": 0, "too_close_to_tell": 1}}, "run_times": ["a search for a fragment's layers with the learned potential PET-MAD (126 atoms): 2,507 s on 16 vCPUs (Intel Xeon).", "anneals by molecular dynamics, and relaxations with a learned potential, and not DFT, 5 runs (86 to 126 atoms): 54 to 94 s each on one shared H100.", "relaxations with a learned potential, and not DFT, 5 runs (86 to 126 atoms): 1 to 2 s each on one shared H100.", "rev-vdW-DF2 relaxation of a slab in our DFT code, 20 runs (76 to 126 atoms): 83 to 554 s each on 16 vCPUs (AMD EPYC, Intel Xeon).", "rev-vdW-DF2 single point on a slab in our DFT code, with a search for lower electronic states, 7 runs (76 to 126 atoms): 26 to 1,082 s each on 16 vCPUs (AMD EPYC, Intel Xeon).", "r²SCAN+rVV10 single point on a slab in our DFT code, with a search for lower electronic states, 6 runs (76 to 126 atoms): 201 to 720 s each on 16 vCPUs (AMD EPYC, Intel Xeon).", "optB88-vdW single point on a slab in our DFT code, with a search for lower electronic states, 6 runs (76 to 126 atoms): 92 to 161 s each on 16 vCPUs (AMD EPYC, Intel Xeon).", "RPBE single point on a slab in our DFT code, with a search for lower electronic states, 6 runs (76 to 126 atoms): 58 to 198 s each on 16 vCPUs (AMD EPYC, Intel Xeon)."]}